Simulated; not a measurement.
{"formula": "Ge4Se3S", "space_group": "P-1", "property": "a dopant's or impurity's charge states, levels and formation energy", "of": {"defect": "interstitial C"}, "series": ["Guests between the atoms in Ge4Se3S (P-1)", "C between the atoms in different crystals"], "results": {"r²SCAN+rVV10": {"method": {"name": "r²SCAN+rVV10 supercell at one k-point, searched from several starting structures in PBEsol, corrected for its size, and set against HSE06's band edges, with the energies of the states that are stable or nearly so from a larger supercell of 144 atoms at four k-points", "program": "VASP 6.6.1 for the supercells and the alignment of the band edges, and our DFT code for the host's permittivities, gap in HSE06 and competing phases, with our own scripts for the search, the relaxations and the size correction", "known_error": "As it's run here, against 10 measured levels of interstitials (all in Si or Ge), this method was 0.08 eV off on average, or 7% of the gap (18% at worst), where guessing mid-gap is 27% off. Any that it didn't find in the gap (2) count as at its edge. That passed our mark. The tests of the method as it's run here weren't blind: the calculation, and our rules for which values count, were refined after results on those cases had been seen, though nothing was fitted to them. Formation energies were checked only for 8 interstitial 3d metals in Si, and were 0.43 eV (16%) from measured ones on average, and mostly too low.", "formation_energies": "They are VASP's, all raised by 0.05 eV, which is our DFT code's difference from it on single points at a charge of −2, each with its own elements. That is because VASP's PAW files here are lighter."}, "values": {"host_band_gap_in_HSE06_eV": 1.46, "stable_charges": [2, 1, 0, -1, -2], "transition_levels": [{"charges": "+2/+1", "above_valence_band_eV": 0.19, "below_conduction_band_eV": 1.26}, {"charges": "+1/0", "above_valence_band_eV": 0.31, "below_conduction_band_eV": 1.14}, {"charges": "0/-1", "above_valence_band_eV": 0.38, "below_conduction_band_eV": 1.08}, {"charges": "-1/-2", "above_valence_band_eV": 0.54, "below_conduction_band_eV": 0.92}], "formation_energy_with_fermi_level_at_valence_band_top_eV": {"+4": 3.51, "+3": 3.89, "+2": 2.91, "+1": 3.1, "0": 3.41, "-1": 3.79, "-2": 4.33}, "formation_energy_with_fermi_level_in_mid_gap_eV": 2.87, "growth_for_these_energies": {"favours_the_defect": "most", "chemical_potentials_from_elements_at_0_K_eV": {"C": 0.0}, "in_equilibrium_with": ["elemental C"]}, "unpaired_electrons": {"+2": 0, "+1": 1, "0": 0, "-1": 1, "-2": 0}}, "bader_charges": {"method": "Bader's partition of r²SCAN+rVV10's density in our DFT code, on VASP's structures and spins, in units of e. They are usually much smaller than formal charges.", "by_the_cell's_charge": {"+2": {"guest": -0.93, "nearest_neighbours": [{"element": "Ge", "count": 3, "mean_charge": 1.03, "in_the_perfect_crystal": 0.74}, {"element": "S", "count": 1, "mean_charge": -0.36, "in_the_perfect_crystal": -0.86}]}, "+1": {"guest": -0.96, "nearest_neighbours": [{"element": "Ge", "count": 2, "mean_charge": 0.98, "in_the_perfect_crystal": 0.74}, {"element": "S", "count": 1, "mean_charge": -0.36, "in_the_perfect_crystal": -0.86}]}, "0": {"guest": -1.04, "nearest_neighbours": [{"element": "Ge", "count": 3, "mean_charge": 0.9, "in_the_perfect_crystal": 0.74}, {"element": "S", "count": 1, "mean_charge": -0.41, "in_the_perfect_crystal": -0.86}]}, "−1": {"guest": -1.09, "nearest_neighbours": [{"element": "Ge", "count": 1, "mean_charge": 0.78, "in_the_perfect_crystal": 0.74}, {"element": "S", "count": 1, "mean_charge": -0.36, "in_the_perfect_crystal": -0.86}]}, "−2": {"guest": -1.14, "nearest_neighbours": [{"element": "Ge", "count": 3, "mean_charge": 0.72, "in_the_perfect_crystal": 0.74}, {"element": "S", "count": 1, "mean_charge": -0.47, "in_the_perfect_crystal": -0.86}]}}}, "second_code": {"method": "Our DFT code repeated the stable states in r²SCAN+rVV10 as single points on VASP's structures and spins, with its own PAW files and its own energies of the elements. It then searched each for a lower electronic state, with the spin free and the atoms held. The structures, the band edges, any change in a larger supercell and any hydrogen-like estimate are taken from the first calculation, so those aren't checked.", "levels_above_valence_band": {"(+2/+1)": {"VASP_eV": 0.19, "dft_eV": 0.19, "difference_as_percent_of_the_gap": 0.1}, "(+1/0)": {"VASP_eV": 0.31, "dft_eV": 0.32, "difference_as_percent_of_the_gap": 0.5}, "(0/−1)": {"VASP_eV": 0.38, "dft_eV": 0.39, "difference_as_percent_of_the_gap": 0.6}, "(−1/−2)": {"VASP_eV": 0.54, "dft_eV": 0.54, "difference_as_percent_of_the_gap": 0.1}}, "formation_energy_from_the_elements_in_mid_gap": {"VASP_eV": 2.82, "dft_eV": 2.87, "difference_as_percent": 1.8}, "search_by_charge": {"+2": "It found no state more than 0.05 eV lower.", "+1": "It found no state more than 0.05 eV lower.", "0": "It found no state more than 0.05 eV lower.", "−1": "It found no state more than 0.05 eV lower.", "−2": "It found no state more than 0.05 eV lower."}}, "g0w0": {"method": "Our DFT code ran G₀W₀ from r²SCAN, without spin–orbit coupling, on the host's own cell, with a k-mesh of 3×3×2, and on the defect's closed shells, with the supercell's 64 sites and one k-point. A closed shell's quasiparticle gives the level with the atoms held, and our own code corrects that for the cell's size, taking its charge as a point. VASP's energy of the relaxation that follows is added where an electron leaves, and subtracted where one arrives. A level that takes several electrons at once is the mean of its steps. These levels weren't converged in the cell's size or checked against measurements, and a d or f level can depend strongly on the functional from which G₀W₀ starts.", "host's_gap_eV": 1.6, "levels": {"(+2/+1)": {"r²SCAN+rVV10's_level_as_percent_of_HSE06's_gap": 13, "G₀W₀'s_level_above_its_valence_band_eV": 0.34, "as_percent_of_its_gap": 21, "steps": [{"from_charge": 2, "to_charge": 1, "G₀W₀'s_level_with_the_atoms_held_eV": 0.91, "r²SCAN+rVV10's_relaxation_energy_eV": 0.59, "change_in_a_larger_supercell_eV": 0.01}]}, "(+1/0)": {"r²SCAN+rVV10's_level_as_percent_of_HSE06's_gap": 22, "G₀W₀'s_level_above_its_valence_band_eV": 0.37, "as_percent_of_its_gap": 23, "steps": [{"from_charge": 0, "to_charge": 1, "G₀W₀'s_level_with_the_atoms_held_eV": 0.1, "r²SCAN+rVV10's_relaxation_energy_eV": 0.24, "change_in_a_larger_supercell_eV": 0.03}]}, "(0/−1)": {"r²SCAN+rVV10's_level_as_percent_of_HSE06's_gap": 26, "G₀W₀'s_level_above_its_valence_band_eV": 0.57, "as_percent_of_its_gap": 35, "steps": [{"from_charge": 0, "to_charge": -1, "G₀W₀'s_level_with_the_atoms_held_eV": 1.54, "r²SCAN+rVV10's_relaxation_energy_eV": 0.83, "change_in_a_larger_supercell_eV": -0.15}]}, "(−1/−2)": {"r²SCAN+rVV10's_level_as_percent_of_HSE06's_gap": 37, "G₀W₀'s_level_above_its_valence_band_eV": 0.6, "as_percent_of_its_gap": 38, "steps": [{"from_charge": -2, "to_charge": -1, "G₀W₀'s_level_with_the_atoms_held_eV": 0.45, "r²SCAN+rVV10's_relaxation_energy_eV": 0.14, "change_in_a_larger_supercell_eV": 0.01}]}}}}, "HSE06": {"method": {"name": "HSE06 supercell at one k-point, with the atoms relaxed from where r²SCAN+rVV10 left them after a search in PBEsol, and corrected for its size, with r²SCAN+rVV10's changes of energy in a larger supercell of 144 atoms at four k-points", "program": "Our DFT code, after the semilocal runs in VASP 6.6.1, with our own scripts for the search, the relaxations and the size correction", "known_error": "As it's run here, against 9 measured levels of interstitials (all in Si or Ge), this method was 0.13 eV off on average, or 12% of the gap (28% at worst), where guessing mid-gap is 26% off. Any that it didn't find in the gap (2) count as at its edge. That missed our pass mark, since it lacked over a fifth of the levels. It gave no value for 1 more. The tests of the method as it's run here weren't blind: the calculation, and our rules for which values count, were refined after results on those cases had been seen, though nothing was fitted to them."}, "values": {"host_band_gap_eV": 1.46, "stable_charges": [2, 0, -2], "further_charges_may_be_stable": true, "transition_levels": [{"charges": "+2/0", "above_valence_band_eV": 0.29, "below_conduction_band_eV": 1.17}, {"charges": "0/-2", "above_valence_band_eV": 0.55, "below_conduction_band_eV": 0.92}]}}, "DD-RSH-CAM": {"method": {"name": "DD-RSH-CAM supercell at one k-point, with the atoms relaxed from where r²SCAN+rVV10 left them after a search in PBEsol, and corrected for its size, with r²SCAN+rVV10's changes of energy in a larger supercell of 144 atoms at four k-points", "program": "Our DFT code, after the semilocal runs in VASP 6.6.1, with our own scripts for the search, the relaxations and the size correction", "known_error": "As it's run here, against 9 measured levels of interstitials (all in Si or Ge), this method was 0.23 eV off on average, or 20% of the gap (54% at worst), and mostly too high, where guessing mid-gap is 26% off. Any that it didn't find in the gap (2) count as at its edge. That missed our pass mark, since it lacked over a fifth of the levels. It gave no value for 1 more. The tests of the method as it's run here weren't blind: the calculation, and our rules for which values count, were refined after results on those cases had been seen, though nothing was fitted to them."}, "values": {"host_band_gap_eV": 1.41, "stable_charges": [2, 1, 0, -2], "further_charges_may_be_stable": true, "transition_levels": [{"charges": "+2/+1", "above_valence_band_eV": 0.29, "below_conduction_band_eV": 1.12}, {"charges": "+1/0", "above_valence_band_eV": 0.31, "below_conduction_band_eV": 1.11}, {"charges": "0/-2", "above_valence_band_eV": 0.55, "below_conduction_band_eV": 0.86}]}}}, "formation_energy_from_the_elements_in_mid_gap": {"about": "The guest comes from its element at 0 K, and any atom that it replaces returns to its own, so no compound limits their chemical potentials. The Fermi level is in the middle of HSE06's gap, and each method has its own lowest charge there. The elements have r²SCAN's structures and magnetic orders in each method, but for weak moments and moves worth under 0.05 eV, and any change that r²SCAN found in a larger supercell is added in each. Unless it's noted otherwise, the r²SCAN and rev-vdW-DF2 values are VASP's, shifted by our DFT code's difference from it on single points in r²SCAN. The HSE06 value comes from the same code and supercells as its levels, with no dispersion forces. The rev-vdW-DF2 value comes from single points in VASP on r²SCAN's structures and spins, at each charge within 0.5 eV of the lowest in r²SCAN. HSE06's and rev-vdW-DF2's formation energies haven't been checked against measurements.", "r²SCAN+rVV10": {"program": "VASP, shifted towards our DFT code", "charge": -2, "energy_eV": 2.87}, "HSE06": {"program": "our DFT code", "charge": -2, "energy_eV": 3.07, "by_charge_with_fermi_level_at_valence_band_top_eV": {"+2": 2.85, "0": 3.44, "−2": 4.53}}, "rev-vdW-DF2": {"program": "VASP, shifted towards our DFT code", "charge": -2, "energy_eV": 2.87}, "agreement": {"on_the_sign": "they agree", "spread_eV": 0.2, "spread_as_percent_of_the_mean_size": 7}}, "explaining_quantities": {"about": "These are for the first supercell, and the charges that came out stable, except those whose energy is only an estimate. Each functional relaxes from the last one's structure, and stops once it's predicted to gain under 8 meV more (16 in r²SCAN, after its first step), so distances may be a few hundredths of an Å off its own minimum, or still the last one's. One k-point can split bonds that should be equal, by as much as 6% for a soft centre in a narrow gap, and so a splitting of that size doesn't show a real distortion. A guest's move off its site may be false too. Orbitals are Kohn–Sham ones at the supercell's one k-point, which misses the band edges, and count from that functional's own valence-band top with no correction for the cell's charge, so they aren't transition levels. The nearest atoms needn't all be bonded.", "host_band_edges_on_r²SCAN+rVV10's_structure_with_the_mean_potentials_aligned": {"r²SCAN+rVV10": {"valence_band_top_eV": 0.0, "conduction_band_bottom_eV": 1.1}, "HSE06": {"valence_band_top_eV": -0.16, "conduction_band_bottom_eV": 1.3}}, "host_static_permittivity_in_r²SCAN_principal_values": [17.0, 17.6, 21.9], "r²SCAN+rVV10": {"moments_and_shares": "within VASP's atomic spheres", "by_charge": {"+2": {"nearest_atoms_Å": {"S": [1.8], "Ge": [2.07, 2.07, 2.17]}, "largest_move_of_a_host_atom_Å": 0.51, "the_cell's_moment_μB": 0, "highest_filled_orbital": {"eV": -0.22, "percent_on_the_guest": 1}, "lowest_empty_orbital": {"percent_on_the_guest": 10}}, "+1": {"nearest_atoms_Å": {"S": [1.77], "Ge": [2.05, 2.11, 2.17]}, "largest_move_of_a_host_atom_Å": 0.55, "the_cell's_moment_μB": 1, "moment_on_the_guest_μB": 0.15, "highest_filled_orbital": {"eV": -0.04, "percent_on_the_guest": 13}, "lowest_empty_orbital": {"eV": 0.39, "percent_on_the_guest": 15}}, "0": {"nearest_atoms_Å": {"S": [1.79], "Ge": [2.03, 2.1, 2.12]}, "largest_move_of_a_host_atom_Å": 0.58, "the_cell's_moment_μB": 0, "highest_filled_orbital": {"eV": 0.04, "percent_on_the_guest": 13}, "lowest_empty_orbital": {"eV": 1.06, "percent_on_the_guest": 5}}, "-1": {"nearest_atoms_Å": {"S": [1.72], "Ge": [2.07, 2.1, 2.11]}, "largest_move_of_a_host_atom_Å": 1.25, "the_cell's_moment_μB": 1, "moment_on_the_guest_μB": 0.09, "highest_filled_orbital": {"eV": 0.05, "percent_on_the_guest": 8}, "lowest_empty_orbital": {"eV": 0.31, "percent_on_the_guest": 10}}, "-2": {"nearest_atoms_Å": {"S": [1.75], "Ge": [2.02, 2.1, 2.11]}, "largest_move_of_a_host_atom_Å": 1.21, "the_cell's_moment_μB": 0, "highest_filled_orbital": {"eV": 0.09, "percent_on_the_guest": 9}, "lowest_empty_orbital": {"eV": 1.35, "percent_on_the_guest": 1}}}}, "HSE06": {"moments_and_shares": "Hirshfeld's and Voronoi's, in our DFT code", "by_charge": {"+2": {"nearest_atoms_Å": {"S": [1.79], "Ge": [2.03, 2.05, 2.16]}, "largest_move_of_a_host_atom_Å": 0.54, "the_cell's_moment_μB": 0, "highest_filled_orbital": {"eV": -0.22, "percent_on_the_guest": 1}, "lowest_empty_orbital": {"eV": 1.26, "percent_on_the_guest": 6}}, "0": {"nearest_atoms_Å": {"S": [1.78], "Ge": [2.0, 2.08, 2.1]}, "largest_move_of_a_host_atom_Å": 0.61, "the_cell's_moment_μB": 0, "highest_filled_orbital": {"eV": 0.02, "percent_on_the_guest": 13}, "lowest_empty_orbital": {"eV": 1.5, "percent_on_the_guest": 2}}, "-2": {"nearest_atoms_Å": {"S": [1.76], "Ge": [2.01, 2.09, 2.09]}, "largest_move_of_a_host_atom_Å": 1.22, "the_cell's_moment_μB": 0, "highest_filled_orbital": {"eV": 0.05, "percent_on_the_guest": 9}, "lowest_empty_orbital": {"eV": 1.72, "percent_on_the_guest": 1}}}}, "DD-RSH-CAM": {"moments_and_shares": "Hirshfeld's and Voronoi's, in our DFT code", "by_charge": {"+2": {"nearest_atoms_Å": {"S": [1.79], "Ge": [2.05, 2.06, 2.17]}, "largest_move_of_a_host_atom_Å": 0.52, "the_cell's_moment_μB": 0, "highest_filled_orbital": {"eV": -0.2, "percent_on_the_guest": 1}, "lowest_empty_orbital": {"eV": 1.2, "percent_on_the_guest": 7}}, "+1": {"nearest_atoms_Å": {"S": [1.77], "Ge": [2.03, 2.1, 2.16]}, "largest_move_of_a_host_atom_Å": 0.58, "the_cell's_moment_μB": 1, "moment_on_the_guest_μB": 0.19, "highest_filled_orbital": {"eV": -0.04, "percent_on_the_guest": 12}, "lowest_empty_orbital": {"eV": 0.73, "percent_on_the_guest": 15}}, "0": {"nearest_atoms_Å": {"S": [1.78], "Ge": [2.01, 2.09, 2.11]}, "largest_move_of_a_host_atom_Å": 0.6, "the_cell's_moment_μB": 0, "highest_filled_orbital": {"eV": 0.03, "percent_on_the_guest": 12}, "lowest_empty_orbital": {"eV": 1.45, "percent_on_the_guest": 2}}, "-2": {"nearest_atoms_Å": {"S": [1.75], "Ge": [2.02, 2.09, 2.1]}, "largest_move_of_a_host_atom_Å": 1.21, "the_cell's_moment_μB": 0, "highest_filled_orbital": {"eV": 0.06, "percent_on_the_guest": 9}, "lowest_empty_orbital": {"eV": 1.67, "percent_on_the_guest": 1}}}}}, "structure": {"host": {"relaxed_in": "r²SCAN+rVV10", "relaxed_by": "our DFT code", "cell": {"a": 5.879, "b": 5.879, "c": 11.485, "alpha": 101.76, "beta": 102.22, "gamma": 100.71}, "sites": [["Ge", "2i", 0.1277, 0.246, 0.1248], ["Ge", "2i", 0.2418, 0.616, 0.6208], ["Ge", "2i", 0.2437, 0.8702, 0.3798], ["Ge", "2i", 0.3627, 0.2547, 0.8678], ["Se", "2i", 0.2075, 0.697, 0.1512], ["Se", "2i", 0.2975, 0.8064, 0.8498], ["Se", "2i", 0.3033, 0.2989, 0.3545], ["S", "2i", 0.1889, 0.2112, 0.6502]], "starting_structure": "an ordered model of a disordered alloy, made by putting other elements into a structure from the Materials Project or the Crystallography Open Database and relaxing it with the learned potential PET-OMat"}, "defect_in_r²SCAN+rVV10": {"supercell_vectors_Å": [[-11.759, 0.017, -0.021], [3.539, -2.952, -10.849], [-3.71, -11.548, 0.007]], "the_16_nearest_atoms_from_the_guest_by_charge_Å": {"+2": [["S", 1.21, -1.06, -0.8], ["Ge", 0.27, -0.24, 2.04], ["Ge", -0.08, 1.89, -0.84], ["Ge", -2.02, -0.7, -0.39], ["Se", -2.47, 1.76, -0.85], ["S", 2.42, 0.33, 2.46], ["Se", -0.05, -2.61, 2.32], ["Ge", 0.72, -0.98, -3.28], ["Se", 0.63, 1.57, -3.12], ["Se", -1.76, -1.23, -2.88], ["Ge", 1.14, -3.71, -0.37], ["Se", 3.58, 1.65, -0.78], ["Se", -1.18, 3.21, 2.3], ["Ge", 2.21, 2.81, 2.11], ["Ge", 4.08, -0.87, -0.49], ["Se", -0.68, 0.38, 4.23]], "+1": [["S", 1.22, -0.98, -0.84], ["Ge", 0.3, -0.19, 2.02], ["Ge", -2.0, -0.49, -0.45], ["Ge", 0.14, 2.1, -0.54], ["Se", -2.35, 1.99, -0.82], ["S", 2.44, 0.46, 2.41], ["Ge", 0.75, -0.67, -3.32], ["Se", 0.0, -2.54, 2.37], ["Se", -1.73, -0.94, -2.94], ["Se", 0.68, 1.83, -2.99], ["Ge", 1.22, -3.52, -0.46], ["Se", -1.25, -3.88, -0.8], ["Ge", 2.24, 2.92, 1.99], ["Se", 3.69, 1.82, -0.81], ["Ge", 4.15, -0.69, -0.54], ["Se", -0.65, 0.53, 4.18]], "0": [["S", 1.23, -0.98, -0.85], ["Ge", 0.3, -0.19, 2.0], ["Ge", -2.0, -0.51, -0.39], ["Ge", 0.24, 2.07, -0.41], ["Se", -2.32, 2.04, -0.77], ["Ge", 0.75, -0.62, -3.33], ["S", 2.43, 0.47, 2.44], ["Se", 0.0, -2.53, 2.41], ["Se", -1.73, -0.89, -2.91], ["Se", 0.68, 1.85, -2.92], ["Ge", 1.23, -3.46, -0.45], ["Se", -1.24, -3.79, -0.78], ["Ge", 2.26, 2.94, 1.97], ["Ge", 4.11, -0.67, -0.53], ["Se", 3.7, 1.84, -0.76], ["Se", -0.66, 0.56, 4.16]], "-1": [["S", -1.09, 0.94, 0.95], ["Ge", -0.57, 0.43, -1.94], ["Ge", -0.14, -2.04, 0.5], ["Ge", 2.0, 0.44, 0.51], ["Se", 2.68, 0.16, -1.91], ["Se", 0.25, -2.77, -1.88], ["Se", -0.8, 3.0, -1.84], ["Se", -3.15, 0.23, -1.8], ["Se", 2.05, 3.03, 0.37], ["Se", -2.68, -2.56, 0.35], ["Ge", -1.2, 3.51, 0.63], ["Ge", -3.69, 0.55, 0.69], ["Ge", 1.75, -1.58, 3.22], ["Ge", -1.65, 1.4, 3.46], ["Se", 3.11, -2.67, 0.37], ["Se", -1.6, -1.15, 3.62]], "-2": [["S", -1.04, 0.87, 1.1], ["Ge", -0.51, 0.38, -1.92], ["Ge", -0.09, -2.01, 0.63], ["Ge", 1.98, 0.4, 0.6], ["Se", 2.74, 0.12, -1.8], ["Se", 0.31, -2.84, -1.74], ["Se", -0.8, 2.96, -1.7], ["Se", -3.12, 0.23, -1.67], ["Ge", -1.16, 3.37, 0.77], ["Se", 2.07, 3.01, 0.5], ["Se", -2.65, -2.56, 0.48], ["Ge", -3.59, 0.54, 0.82], ["Ge", 1.74, -1.57, 3.35], ["Se", 3.16, -2.7, 0.54], ["Ge", -1.66, 1.4, 3.61], ["Ge", 2.82, -2.42, -2.01]]}}}, "notes": {"on all the methods": ["Charges from +4 to −2 were calculated, in a supercell of 64 atoms whose images lie 11.8 Å apart. There, at one mean-value k-point, away from Γ, VASP relaxed 183 defect structures with PBEsol, and then, with r²SCAN+rVV10, the best at each charge that the defect held. A relaxation stops, often at its first step in the second functional, once it is predicted to gain under 4 meV more in the first or 8 meV in the second (16 after its first step), and that gain is counted. One that runs out of steps may have up to 50 meV left. The size correction (after Kumagai and Oba) uses a static permittivity of 17 to 22 by axis. Of the structures in PBEsol, 60 began from random places, at charges of +2, +1, 0, −1 and −2, and two of these came to no usable end. Where PBEsol left other forms near the best there, the lowest few were relaxed in r²SCAN+rVV10 too. Last, twelve in PBEsol began from the best structure of a nearby charge. That stage found no clearly lower state that is counted. Since the first supercell's size can decide between close structures, one more of them, at a charge of +2, was relaxed in r²SCAN+rVV10 in a larger one too. No clearly lower state came of that.", "Only its likeliest places and some random ones were calculated, so a lower one may have been missed.", "A guest that takes a host atom's site, and leaves that atom between the others, can count as this defect too, but the search often misses such forms. The values aren't compared with those of the two as separate defects, which may cost less.", "Only the nearest neighbours are listed, so longer bonds may be left out.", "Every value leaves out spin–orbit coupling, which in r²SCAN+rVV10 hardly changes the host's gap.", "The host was relaxed with its symmetry kept. On a coarser k-mesh that both codes took, VASP's gap with the supercell's PAW files differs from our DFT code's in HSE06 by −0.006 eV (−0.4%), and in DD-RSH-CAM by +0.026 eV (+1.8%).", "DD-RSH-CAM's share of exact exchange comes from the electronic permittivity in r²SCAN, and wasn't made self-consistent. Fitted to the screening in the random-phase approximation on r²SCAN's bands, its inverse range is 1.24 Å⁻¹.", "The search can still miss a lower structure. In 91 settled defects of a random sample, twelve further random starting structures at each charge that they held lowered the least energy at some Fermi level by over 0.1 eV in 11, in r²SCAN's first supercell. The median of those falls was 0.4 eV (17% of the gap), and the largest 1.9 eV. Counting unstable charges too, 27 of 424 states fell by over 0.1 eV. This record's values include no such further random structures.", "To scale any error here, 0.1 eV is 6.9% of this crystal's gap in HSE06. The tests and other runs of ours that the methods' notes cite mostly used earlier builds of the programs."], "on r²SCAN+rVV10": ["Aligned by the mean electrostatic potential, HSE06's valence-band top lies 0.16 eV below r²SCAN+rVV10's, and its conduction-band bottom 0.19 eV above r²SCAN+rVV10's, whose gap is 1.10 eV with the supercell's settings. Unless it is said below, a deep level stays put while those edges move, so its depth changes by that edge's shift.", "With r²SCAN+rVV10, VASP also relaxed the states that are stable or nearly so in a larger supercell, of 144 atoms whose images lie 15.6 Å apart, and corrected them likewise. That changed their energies by +0.07 eV at +2, +0.08 eV at +1, +0.12 eV at 0, −0.03 eV at −1 and −0.02 eV at −2. In that cell they and the perfect crystal were last relaxed with four k-points in place of one, which by itself changed their energies by up to 0.08 eV. The results include those changes, while the structures and the relaxation that follows a capture are the first cell's. Any other charge takes the change of the nearest one that was repeated. Counting from the valence-band top, the first cell alone gave (+2/+1) at 0.18 eV; (+1/0) at 0.28 eV; (0/−1) at 0.52 eV; (−1/−2) at 0.53 eV. A still larger cell might move (0/−1) by up to as much again, either way.", "At a charge of +2, it has 1 S at 1.80 Å and 3 Ge at 2.07 to 2.17 Å. At a charge of +1, with one unpaired electron and 55% of the atoms' spin on one C, one Ge and one S, it has 1 S at 1.77 Å and 2 Ge at 2.05 to 2.11 Å. At a charge of 0, it has 1 S at 1.79 Å and 3 Ge at 2.03 to 2.12 Å. At a charge of −1, with one unpaired electron and 49% of the atoms' spin on one Ge, one S, one C and one Se, it has 1 S at 1.72 Å and 1 Ge at 2.07 Å, and one S atom has moved 1.2 Å away from it. At a charge of −2, it has 1 S at 1.75 Å and 3 Ge at 2.02 to 2.11 Å, and one S atom has moved 1.2 Å away from it.", "At a charge of +4 it or the atoms near it can rearrange, but the best such structure that was found misses being stable by 0.61 eV where it comes nearest: it has 1 Se at 1.97 Å and 3 Ge at 2.07 to 2.13 Å.", "At a charge of −1 the defect can capture an electron from the conduction-band bottom, which frees 0.92 eV. The atoms then move, by 2.6 amu^½ Å in mass-weighted distance, and give 0.24 eV to phonons. Of that relaxation, 0.06 eV is the correction for the cell's size, mostly for the ions' polarisation beyond it. The motion and its forces are only those within the cell. By the forces that set off that motion, the phonons' mean energy is 44 meV. Any error in HSE06's gap passes into these energies. In our tests of an earlier version of this method in GaN, emission peaks were 0.15 to 0.9 eV too low, or 4 to 26% of its gap. In r²SCAN+rVV10 a larger supercell with four k-points makes the relaxation energy 29% lower. If the defect's level is nearly degenerate, those four can hide a real Jahn–Teller distortion, and that cell's value may itself be too low. Neither cell's value is known to be right. This capture's own is the first cell's, so it and the distance, Huang–Rhys factor, barrier and emission that go with it can't be trusted. The zero-phonon line doesn't depend on it.", "That near the valence-band top, and at so high a charge, (+2/+1) may not lie in the gap at all, given the error of the correction for the cell's size.", "At a charge of +3, where it isn't stable, the last carriers may be the band's own, which only so small a cell holds near the defect. The charges +1, 0 and −1 are stable by 0.08 eV at most, which is within this method's error, so they may not all be stable.", "The chemical potentials rest on energies at 0 K in r²SCAN+rVV10, by our DFT code, of the elements, the host and any competing phases, each relaxed within its symmetry and searched for lower magnetic states in small cells. Those phases were picked from lists of known and predicted crystals by earlier calculations and learned potentials' estimates, so one may have been missed. Unmeasured cells that seem to be only the host with a little of the guest weren't counted."], "on HSE06": ["Our DFT code then relaxed the perfect cell and seven of the defect's structures in HSE06, on the same lattice but without dispersion forces. The perfect cell's atoms moved by up to 0.02 Å, which gained 0.02 eV, and the defect's structures were given the same moves beforehand. The valence-band top and the gap of 1.47 eV are HSE06's by our DFT code for the crystal's own cell, whose atoms were relaxed likewise, but on a k-mesh and with its symmetry kept. That widened the gap by 0.01 eV.", "At each structure's end our DFT code searched for a lower electronic state, with the net spin free. The atoms were held in that search, so it can miss a state that is lower only once they have moved. For the states that count it found none more than 0.03 eV lower.", "With r²SCAN+rVV10, VASP also relaxed the states that are stable or nearly so in a larger supercell, of 144 atoms whose images lie 15.6 Å apart, and corrected them likewise. That changed their energies by +0.07 eV at +2, +0.08 eV at +1, +0.12 eV at 0, −0.03 eV at −1 and −0.02 eV at −2. In that cell they and the perfect crystal were last relaxed with four k-points in place of one, which by itself changed their energies by up to 0.08 eV. HSE06 wasn't run in that cell, and its energies at those charges are given the same changes. A still larger cell might move a level by up to as much again, either way. Any other charge takes the change of the nearest one that was repeated.", "As the Fermi level rises through the gap, the defect's charge goes from +2 to 0, then −2. (+2/0) lies 0.29 eV above the valence-band top and 1.17 eV below the conduction-band bottom. It takes more than one electron at once, but there the charge +1 lies 0.01 eV higher, so near that a negative U isn't shown. (0/−2) lies 0.55 eV above the valence-band top and 0.92 eV below the conduction-band bottom. It takes more than one electron at once, but there the charge −1 lies 0.06 eV higher, so near that a negative U isn't shown.", "Counting from the valence-band top, the study from r²SCAN+rVV10's energies, in HSE06's gap of 1.46 eV on r²SCAN's structure, has (+2/+1) at 0.19 eV; (+1/0) at 0.31 eV; (0/−1) at 0.38 eV; (−1/−2) at 0.54 eV.", "At a charge of +2, it has 1 S at 1.79 Å and 3 Ge at 2.03 to 2.16 Å. At a charge of 0, it has 1 S at 1.78 Å and 3 Ge at 2.00 to 2.10 Å. At a charge of −2, it has 1 S at 1.76 Å and 3 Ge at 2.01 to 2.09 Å, and one S atom has moved 1.2 Å away from it.", "At a charge of +4 it can rearrange, but the best such structure that was found misses being stable by 0.49 eV where it comes nearest: it has 1 Se at 1.96 Å and 3 Ge at 2.04 to 2.11 Å.", "The defect's own relaxation in HSE06 gained 0.04 eV at +4, 0.04 eV at +3, 0.05 eV at +2, 0.04 eV at +1, 0.04 eV at 0, 0.02 eV at −1 and 0.03 eV at −2.", "The following capture's numbers are only for information, and aren't settled, since one of its two states isn't counted as stable. At a charge of 0 the defect can capture an electron from the conduction-band bottom, which frees 0.86 eV. The atoms then rearrange, by 17.1 amu^½ Å in mass-weighted distance, and give 0.76 eV to phonons, so the emission peaks at 0.10 eV. Of that relaxation, 0.03 eV is the correction for the cell's size, mostly for the ions' polarisation beyond it. The motion and its forces are only those within the cell. An atom moves by 1.5 Å or more, even to the nearest copy of the final structure. Any error in HSE06's gap passes into these energies. So this capture's relaxation probably includes a step from one well to another, which one pair of parabolas doesn't describe, and no phonon energy, Huang–Rhys factor, barrier or width is given. This capture is at the level (0/−1), 0.60 eV above the valence-band top and 0.86 eV below the conduction-band bottom. That isn't among the levels above, since the state at a charge of −1 misses being stable by 0.06 eV where it comes nearest. In that state, with one unpaired electron and 43% of the atoms' spin on one Ge, one S and one C, it has 1 S at 1.72 Å and 2 Ge at 2.08 Å, and one S atom has moved 1.3 Å away from it.", "That near the valence-band top, and at so high a charge, (+2/0) may not lie in the gap at all, given the error of the correction for the cell's size."], "on DD-RSH-CAM": ["Our DFT code then relaxed the perfect cell and seven of the defect's structures in DD-RSH-CAM, on the same lattice but without dispersion forces. The perfect cell's atoms moved by up to 0.02 Å, which gained 0.01 eV, and the defect's structures were given the same moves beforehand. The valence-band top and the gap of 1.41 eV are DD-RSH-CAM's by our DFT code for the crystal's own cell, whose atoms were relaxed likewise, but on a k-mesh and with its symmetry kept. That hardly changed the gap. DD-RSH-CAM's share of exact exchange falls from 100% at short range to 8% at long range, which is the inverse of the crystal's electronic permittivity, and is half way between at 0.4 Å.", "At each structure's end our DFT code searched for a lower electronic state, with the net spin free. The atoms were held in that search, so it can miss a state that is lower only once they have moved. For the states that count it found none more than 0.03 eV lower.", "With r²SCAN+rVV10, VASP also relaxed the states that are stable or nearly so in a larger supercell, of 144 atoms whose images lie 15.6 Å apart, and corrected them likewise. That changed their energies by +0.07 eV at +2, +0.08 eV at +1, +0.12 eV at 0, −0.03 eV at −1 and −0.02 eV at −2. In that cell they and the perfect crystal were last relaxed with four k-points in place of one, which by itself changed their energies by up to 0.08 eV. DD-RSH-CAM wasn't run in that cell, and its energies at those charges are given the same changes. A still larger cell might move a level by up to as much again, either way. Any other charge takes the change of the nearest one that was repeated.", "As the Fermi level rises through the gap, the defect's charge goes from +2 to +1, then 0, then −2. (+2/+1) lies 0.29 eV above the valence-band top and 1.12 eV below the conduction-band bottom. (+1/0) lies 0.31 eV above the valence-band top and 1.11 eV below the conduction-band bottom. (0/−2) lies 0.55 eV above the valence-band top and 0.86 eV below the conduction-band bottom. It takes more than one electron at once, but there the charge −1 lies 0.02 eV higher, so near that a negative U isn't shown.", "Counting from the valence-band top, the study from r²SCAN+rVV10's energies, in HSE06's gap of 1.5 eV, has (+2/+1) at 0.19 eV; (+1/0) at 0.31 eV; (0/−1) at 0.38 eV; (−1/−2) at 0.54 eV. That puts (+2/+1) 1.26 eV, (+1/0) 1.14 eV, (0/−1) 1.08 eV and (−1/−2) 0.92 eV below HSE06's conduction-band bottom.", "At a charge of +2, it has 1 S at 1.79 Å and 3 Ge at 2.05 to 2.17 Å. At a charge of +1, with one unpaired electron and 56% of the atoms' spin on one C, two Ge and one S, it has 1 S at 1.77 Å and 2 Ge at 2.03 to 2.10 Å. At a charge of 0, it has 1 S at 1.78 Å and 3 Ge at 2.01 to 2.11 Å. At a charge of −2, it has 1 S at 1.75 Å and 3 Ge at 2.02 to 2.10 Å, and one S atom has moved 1.2 Å away from it.", "At a charge of +4 it can rearrange, but the best such structure that was found misses being stable by 0.45 eV where it comes nearest: it has 1 Se at 1.96 Å and 3 Ge at 2.05 to 2.11 Å.", "The defect's own relaxation in DD-RSH-CAM gained 0.03 eV at +4, 0.03 eV at +3, 0.03 eV at +2, 0.03 eV at +1, 0.03 eV at 0, 0.02 eV at −1 and 0.02 eV at −2.", "The following capture's numbers are only for information, and aren't settled, since one of its two states isn't counted as stable. At a charge of 0 the defect can capture an electron from the conduction-band bottom, which frees 0.84 eV. The atoms then rearrange, by 17.0 amu^½ Å in mass-weighted distance, and give 0.71 eV to phonons, so the emission peaks at 0.13 eV. Of that relaxation, 0.03 eV is the correction for the cell's size, mostly for the ions' polarisation beyond it. The motion and its forces are only those within the cell. An atom moves by 1.5 Å or more, even to the nearest copy of the final structure. Any error in DD-RSH-CAM's gap passes into these energies. So this capture's relaxation probably includes a step from one well to another, which one pair of parabolas doesn't describe, and no phonon energy, Huang–Rhys factor, barrier or width is given. This capture is at the level (0/−1), 0.57 eV above the valence-band top and 0.84 eV below the conduction-band bottom. That isn't among the levels above, since the state at a charge of −1 misses being stable by 0.02 eV where it comes nearest. In that state, with one unpaired electron and 40% of the atoms' spin on one Ge, one S and one C, it has 1 S at 1.73 Å and 3 Ge at 2.07 to 2.10 Å, and one S atom has moved 1.2 Å away from it.", "That near the valence-band top, and at so high a charge, (+2/+1) may not lie in the gap at all, given the error of the correction for the cell's size.", "The charge +1 is stable by only 0.01 eV, which is within this method's error, so it may not be stable at all."]}, "run_times": ["HSE06 single point, with a search for lower states, in our DFT code, 2 runs (64 to 65 atoms): 566 to 609 s each on 8 vCPUs (AMD EPYC, Intel Xeon).", "HSE06 relaxation, with a search for lower states, in our DFT code, 9 runs (64 to 65 atoms): 637 to 2,391 s each on 8 vCPUs (AMD EPYC, Intel Xeon).", "HSE06 band edges of the host in our DFT code, 2 runs (16 atoms): 51 to 62 s each on 16 vCPUs (AMD EPYC, Intel Xeon).", "HSE06 relaxation of the host's own cell in our DFT code (16 atoms): 236 s on 8 vCPUs (Intel Xeon).", "DD-RSH-CAM single point, with a search for lower states, in our DFT code, 2 runs (64 to 65 atoms): 1,036 to 1,499 s each on 8 vCPUs (AMD EPYC, Intel Xeon).", "DD-RSH-CAM relaxation, with a search for lower states, in our DFT code, 9 runs (64 to 65 atoms): 552 to 8,112 s each on 8 vCPUs (AMD EPYC, Intel Xeon).", "DD-RSH-CAM band edges of the host in our DFT code, 2 runs (16 atoms): 79 to 171 s each on 16 vCPUs (AMD EPYC, Intel Xeon).", "DD-RSH-CAM relaxation of the host's own cell in our DFT code (16 atoms): 495 s on 8 vCPUs (Intel Xeon).", "HSE06 single point of a reference in our DFT code (4 atoms): 16 s on 8 vCPUs (AMD EPYC).", "r²SCAN+rVV10 single point, with a search for lower states, in our DFT code, 6 runs (64 to 65 atoms): 50 to 344 s each on 8 vCPUs (AMD EPYC, Intel Xeon).", "r²SCAN+rVV10 single point of a reference in our DFT code (4 atoms): 10 s on 8 vCPUs (Intel Xeon).", "G₀W₀ of the host in our DFT code (16 atoms): 109 s on 16 vCPUs (Intel Xeon).", "G₀W₀ of a doped supercell in our DFT code, 3 runs (65 atoms): 122 to 186 s each on 16 vCPUs (Intel Xeon)."]}